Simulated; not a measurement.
{"formula": "ScPd9Zn2", "space_group": "P4/mmm", "property": "orbital make-up of the electronic states", "method": {"name": "r²SCAN, with Löwdin's projections of the states", "program": "our DFT code", "known_error": "In our tests on 61 crystals, our DFT code and VASP agreed within 0.05 eV on a centre and 1 point on a share nine times in ten, but another choice of orbitals often changes a share by 10 to 60% of itself, and typically moves a centre by 0.1 eV, or by 0.3 for an early metal's d and 0.7 for a metal's p."}, "notes": ["Our DFT code projects the states on free atoms' orbitals, made orthogonal by Löwdin's method, and our own script averages over energy, so counts and shares are approximate.", "A shell's centre is the mean energy of the middle 80% of its filled states, over all its element's atoms, and its marks are the means around their 10% and 90% points. Its count includes its share of the bonds, so a formally empty shell has one too.", "In our tests against measurement (in arXiv:1505.05245 and arXiv:2007.11150), r²SCAN put the d states of Zn and Cd 1.6 to 3.2 eV too high.", "Energies are from the Fermi level, and states are counted down to −12 eV, or −17 for Sc 3d and Zn 3d. A shell may have gaps between its marks, so its centre is a mean and needn't be a level. Weight in a distant band can pull a mark far out, and the centre too.", "Densities of states are of both spins, and are converged to about 5%, except beside narrow peaks and in dips. Those at the Fermi level are averaged over about 0.1 eV, so beside a steep edge they take in its tail.", "The rest of the states lies in shells that aren't named, such as most elements' outer s, or in no orbital, as between the atoms. Most metals' empty p shells aren't projected on, so their neighbours' counts and shares take in part of that weight.", "The d shell of Sc is wide enough to take in part of the neighbours' states, so its weight in the filled states and at the Fermi level can be too high."], "values": {"filled_shells": {"Sc 3d": {"electrons_per_atom": 1.7, "centre_eV": -2.6, "lower_mark_eV": -4.5, "upper_mark_eV": -0.5}, "Pd 4d": {"electrons_per_atom": 9.4, "centre_eV": -2.64, "lower_mark_eV": -4.5, "upper_mark_eV": -0.8}, "Zn 3d": {"electrons_per_atom": 10.0, "centre_eV": -6.92, "lower_mark_eV": -7.0, "upper_mark_eV": -6.3}}, "states_at_the_fermi_level_per_eV_per_atom": 0.96, "mean_states_per_eV_per_atom_in_ranges_from_the_fermi_level": {"−1.5 to 0 eV": 1.29, "−0.3 to 0 eV": 1.13, "0 to 0.3 eV": 0.66, "0 to 1.5 eV": 0.28}, "shares_at_the_fermi_level_percent": {"Pd 4d": 77, "Sc 3d": 5, "the rest": 18}, "states_at_the_fermi_level_per_eV_per_atom_of_its_element": {"Sc 3d": 0.55, "Pd 4d": 0.98, "Zn 3d": 0.017}}, "structure": {"cell": {"a": 3.904, "c": 11.764}, "sites": [["Sc", "1a", 0, 0, 0], ["Pd", "1c", 0.5, 0.5, 0], ["Pd", "2e", 0, 0.5, 0.5], ["Pd", "2h", 0.5, 0.5, 0.3346], ["Pd", "4i", 0, 0.5, 0.1724], ["Zn", "2g", 0, 0, 0.3401]], "relaxed_in": "r²SCAN", "starting_structure": "a calculated one from the Alexandria database"}, "ground_state": {"method": "r²SCAN", "program": "our DFT code", "energy_above_hull_meV_per_atom": 46, "magnetic_order": "none"}, "notes_on_the_results": {"notes": ["Within 1.5 eV of the Fermi level the density of states, per eV and atom and averaged over about 0.1 eV, is highest (2.39) at the lower end of that range. Within 1.5 eV of the Fermi level it is lowest (0.11) at +1.45 eV."]}, "run_times": {"this_property": ["Our DFT code, r²SCAN single point with density of states (12 atoms, 243 k-points, 1,734-point k-mesh for the density of states): 24 s on 16 vCPUs (AMD EPYC)."]}}